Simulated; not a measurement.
{"formula": "C19H11BrN2O3", "space_group": "P-1", "property": "electric field gradients and quadrupole couplings", "method": {"name": "r²SCAN+rVV10", "program": "dft", "known_error": "In our tests on 74 crystals, 83 quadrupole couplings of various elements lay typically 10% from the measured ones, and within 25% four times in five, though small ones can be far off."}, "notes": ["The gradients are for atoms at rest. Vzz is the tensor's principal value of largest size. A coupling is the size of eQVzz/h, for the isotope's tabulated quadrupole moment Q (Stone, IAEA, INDC(NDS)-0833, 2021). A site's number counts its element's sites in the structure's order.", "Our tests had no ²H, and no ¹⁴N in a molecule. Where water or a CH₃, NH₃ or NH₄ group turns, a measured coupling is an average, and can be far smaller.", "The remaining notes are on the crystal's structure and ground state.", "In a crystal of molecules, the gap in r²SCAN+rVV10 was typically 35 to 45% narrower than by G₀W₀ in our tests."], "values": {"sites": {"C1": {"Vzz_1e21_V_per_m2": 1.51, "asymmetry": 0.68}, "C2": {"Vzz_1e21_V_per_m2": 3.57, "asymmetry": 0.07}, "C3": {"Vzz_1e21_V_per_m2": -1.22, "asymmetry": 0.41}, "C4": {"Vzz_1e21_V_per_m2": -3.95, "asymmetry": 0.11}, "C5": {"Vzz_1e21_V_per_m2": -0.79, "asymmetry": 0.73}, "C6": {"Vzz_1e21_V_per_m2": 2.79, "asymmetry": 0.07}, "C7": {"Vzz_1e21_V_per_m2": 2.9, "asymmetry": 0.06}, "C8": {"Vzz_1e21_V_per_m2": -3.77, "asymmetry": 0.42}, "C9": {"Vzz_1e21_V_per_m2": 2.57, "asymmetry": 0.52}, "C10": {"Vzz_1e21_V_per_m2": -2.5, "asymmetry": 0.53}, "C11": {"Vzz_1e21_V_per_m2": 3.01, "asymmetry": 0.36}, "C12": {"Vzz_1e21_V_per_m2": 2.86, "asymmetry": 0.15}, "C13": {"Vzz_1e21_V_per_m2": 2.38, "asymmetry": 0.35}, "C14": {"Vzz_1e21_V_per_m2": -3.74, "asymmetry": 0.1}, "C15": {"Vzz_1e21_V_per_m2": -3.46, "asymmetry": 0.33}, "C16": {"Vzz_1e21_V_per_m2": -3.22, "asymmetry": 0.38}, "C17": {"Vzz_1e21_V_per_m2": 2.63, "asymmetry": 0.24}, "C18": {"Vzz_1e21_V_per_m2": 2.68, "asymmetry": 0.25}, "C19": {"Vzz_1e21_V_per_m2": -3.6, "asymmetry": 0.72}, "H1": {"Vzz_1e21_V_per_m2": 2.85, "asymmetry": 0.07, "isotope": "2H", "quadrupole_coupling_size_MHz": 0.197, "highest_NQR_line_MHz": 0.151}, "H2": {"Vzz_1e21_V_per_m2": 2.87, "asymmetry": 0.05, "isotope": "2H", "quadrupole_coupling_size_MHz": 0.198, "highest_NQR_line_MHz": 0.151}, "H3": {"Vzz_1e21_V_per_m2": 2.61, "asymmetry": 0.01, "isotope": "2H", "quadrupole_coupling_size_MHz": 0.18, "highest_NQR_line_MHz": 0.136}, "H4": {"Vzz_1e21_V_per_m2": 2.92, "asymmetry": 0.06, "isotope": "2H", "quadrupole_coupling_size_MHz": 0.202, "highest_NQR_line_MHz": 0.154}, "H5": {"Vzz_1e21_V_per_m2": 2.89, "asymmetry": 0.06, "isotope": "2H", "quadrupole_coupling_size_MHz": 0.2, "highest_NQR_line_MHz": 0.153}, "H6": {"Vzz_1e21_V_per_m2": 2.8, "asymmetry": 0.05, "isotope": "2H", "quadrupole_coupling_size_MHz": 0.193, "highest_NQR_line_MHz": 0.147}, "H7": {"Vzz_1e21_V_per_m2": 2.87, "asymmetry": 0.07, "isotope": "2H", "quadrupole_coupling_size_MHz": 0.198, "highest_NQR_line_MHz": 0.152}, "H8": {"Vzz_1e21_V_per_m2": 2.91, "asymmetry": 0.09, "isotope": "2H", "quadrupole_coupling_size_MHz": 0.201, "highest_NQR_line_MHz": 0.155}, "H9": {"Vzz_1e21_V_per_m2": 2.87, "asymmetry": 0.08, "isotope": "2H", "quadrupole_coupling_size_MHz": 0.198, "highest_NQR_line_MHz": 0.153}, "H10": {"Vzz_1e21_V_per_m2": 3.18, "asymmetry": 0.19, "isotope": "2H", "quadrupole_coupling_size_MHz": 0.22, "highest_NQR_line_MHz": 0.175}, "H11": {"Vzz_1e21_V_per_m2": 3.21, "asymmetry": 0.17, "isotope": "2H", "quadrupole_coupling_size_MHz": 0.222, "highest_NQR_line_MHz": 0.175}, "O1": {"Vzz_1e21_V_per_m2": 16.3, "asymmetry": 0.43, "isotope": "17O", "quadrupole_coupling_size_MHz": 10.1, "highest_NQR_line_MHz": 2.93}, "O2": {"Vzz_1e21_V_per_m2": 15.2, "asymmetry": 0.15, "isotope": "17O", "quadrupole_coupling_size_MHz": 9.43, "highest_NQR_line_MHz": 2.81}, "O3": {"Vzz_1e21_V_per_m2": -13.6, "asymmetry": 0.29, "isotope": "17O", "quadrupole_coupling_size_MHz": 8.43, "highest_NQR_line_MHz": 2.49}, "N1": {"Vzz_1e21_V_per_m2": -6.74, "asymmetry": 0.65, "isotope": "14N", "quadrupole_coupling_size_MHz": 3.33, "highest_NQR_line_MHz": 3.04}, "N2": {"Vzz_1e21_V_per_m2": -7.21, "asymmetry": 0.45, "isotope": "14N", "quadrupole_coupling_size_MHz": 3.56, "highest_NQR_line_MHz": 3.07}, "Br": {"Vzz_1e21_V_per_m2": 72.9, "asymmetry": 0.09, "Vzz_axis": "towards a neighbouring C", "isotope": "79Br", "quadrupole_coupling_size_MHz": 544, "highest_NQR_line_MHz": 272}}}, "structure": {"cell": {"a": 7.794, "b": 10.825, "c": 11.218, "alpha": 114.68, "beta": 104.76, "gamma": 98.27}, "sites": [["C", "2i", 0.0397, 0.3197, 0.304], ["C", "2i", 0.0431, 0.9662, 0.7688], ["C", "2i", 0.0457, 0.3224, 0.637], ["C", "2i", 0.0673, 0.4654, 0.3377], ["C", "2i", 0.0706, 0.4707, 0.6554], ["C", "2i", 0.0649, 0.3553, 0.8782], ["C", "2i", 0.1347, 0.1071, 0.253], ["C", "2i", 0.1372, 0.7552, 0.7178], ["C", "2i", 0.1455, 0.3264, 0.7755], ["C", "2i", 0.1595, 0.7503, 0.4178], ["C", "2i", 0.1769, 0.2492, 0.2895], ["C", "2i", 0.1546, 0.3572, 1.0031], ["C", "2i", 0.1801, 0.8983, 0.7548], ["C", "2i", 0.2223, 0.8959, 0.4665], ["C", "2i", 0.2454, 0.5489, 0.6679], ["C", "2i", 0.2898, 0.6772, 0.411], ["C", "2i", 0.3172, 0.2997, 0.7997], ["C", "2i", 0.3259, 0.3301, 0.0284], ["C", "2i", 0.4035, 0.3015, 0.925], ["H", "2i", 0.0702, 0.6263, 0.1402], ["H", "2i", 0.0739, 0.0771, 0.7955], ["H", "2i", 0.1076, 0.2646, 0.5611], ["H", "2i", 0.0892, 0.3778, 0.0812], ["H", "2i", 0.2402, 0.0521, 0.2431], ["H", "2i", 0.3145, 0.3082, 0.3087], ["H", "2i", 0.3177, 0.9535, 0.7699], ["H", "2i", 0.3804, 0.2743, 0.7205], ["H", "2i", 0.3956, 0.331, 0.1255], ["H", "2i", 0.4547, 0.3442, 0.5706], ["H", "2i", 0.466, 0.1713, 0.5247], ["O", "2i", 0.2413, 0.5335, 0.3604], ["O", "2i", 0.2715, 0.6888, 0.6993], ["O", "2i", 0.3748, 0.5012, 0.6505], ["N", "2i", 0.2793, 0.0169, 0.507], ["N", "2i", 0.4717, 0.7276, 0.4508], ["Br", "2i", 0.366, 0.7432, 0.0482]], "relaxed_in": "r²SCAN+rVV10", "starting_structure": "a measured one from the Crystallography Open Database"}, "ground_state": {"method": "r²SCAN+rVV10", "program": "dft", "energy_above_hull_meV_per_atom": 298, "magnetic_order": "none"}, "notes_on_the_results": {"notes": ["By Löwdin's projections, Br's p orbital along the axis of Vzz holds 1.22 electrons, and the two across it 1.95 each on average. These counts move charge from anions to cations, so they compare only between sites with like neighbours, and to about 0.03 electron. In our tests such counts followed large changes of a gradient, but not always those of about 10%.", "The remaining notes are on the crystal's structure and ground state.", "Its volume ends 8% smaller than in the measured structure from which it began. The calculation leaves out thermal and zero-point expansion."]}, "run_times": {"this_property": ["r²SCAN+rVV10 single point with electric field gradients (72 atoms, 60 k-points): 21 s on 16 vCPUs (AMD EPYC).", "r²SCAN+rVV10 single point (72 atoms, 60 k-points): 65 s on 16 vCPUs (Intel Xeon).", "Together these used 23 vCPU-minutes."]}}